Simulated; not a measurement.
{"formula": "Y4Al2S", "space_group": "C2/m", "property": "magnetic ground state among collinear orders", "method": {"name": "r²SCAN", "program": "dft", "known_error": "On metals with no moment on V to Ni or in an f shell in our tests, it told rightly whether a magnet has a net moment or is an antiferromagnet in 4 of 7, gave moments to 7 of 18 that have no magnetic order, and made weak magnets' moments several times too large. Its competing phases and elements may have used any of our builds. Put on one zero, their energies agreed within 0.13 meV per atom in nine of ten, but about one magnetic run in fifty ended in another state."}, "notes": ["The moments are spins alone, and a site's is that within a sphere whose radius is about 0.4 of its atom's shortest bond.", "A label such as Y1 counts that element's sites, in the structure's order."], "caution": "Some of these results are doubtful; see the notes after them.", "values": {"magnetic_order": "antiferromagnetic", "kind_of_order_is_decided_in_this_method": true, "net_moment_μB_per_formula_unit": 0.0, "site_moments_μB": {"Y1": [0.1, -0.1], "Y2": [0.11, -0.11]}, "list_of_orders": [{"order": "the ground state's order", "energy_meV_per_magnetic_atom": -7.3}, {"order": "parallel spins", "energy_meV_per_magnetic_atom": 0}, {"order": "no moments", "energy_meV_per_magnetic_atom": 8.6}]}, "structure": {"cell": {"a": 12.761, "b": 3.927, "c": 8.752, "beta": 125.4}, "sites": [["Y", "4i", 0.0967, 0, 0.3737], ["Y", "4i", 0.331, 0, 0.9221], ["Al", "4i", 0.3874, 0, 0.3302], ["S", "2a", 0, 0, 0]], "relaxed_in": "r²SCAN", "starting_structure": "a calculated one from the Alexandria database"}, "ground_state": {"method": "r²SCAN", "program": "dft", "energy_above_hull_meV_per_atom": 24}, "notes_on_the_results": {"notes": ["By their coarse meshes of k-points, the list's energies can be several meV off.", "Spins are parallel out to 3.64 Å, and opposed in all of the Y2–Y2 pairs at 3.69 Å and in none of the Y1–Y1 pairs at 3.75 Å. The spins form alternating (1 0 −1) layers, 1.4 to 1.6 Å apart. The pairs that S bridges at over 140° are Y–S–Y at 5.39 Å (180°) and 5.49 Å (180°), all opposed. Only some starts reach its moments, and DFT often gives such a metal moments that the real one lacks, so this one's may not be real.", "This is the lowest state found from seven collinear starts. The list's distances and energies, per Y, are from rougher runs with fewer k-points, on the structure relaxed from parallel spins. With the two compared states relaxed and with the full k-points, this state lies 5.5 meV per Y below parallel spins. Most of the moment lies outside the spheres of the atoms that count as magnetic, so these energies aren't couplings between those atoms' spins."]}}